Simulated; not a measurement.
{"step": "CH2NH2* → CH2* + NH2*", "face": "Cu(111)", "about": "Part of a network of reactions for the thermal atomic layer deposition of Cu on itself. The slab was cut from the crystal at rev-vdW-DF2's lattice (a = 3.608 Å), and is 6.2 Å thick, with its lowest 50% of atoms held. In rev-vdW-DF2's tests of this slab with Cl, CO and an adatom, a finer k-mesh than the energies' moved an energy of adsorption by up to 0.02 eV (1.4%), a wider cell (where the site was the same) by 0.03 eV (2.2%), and more held layers by 0.04 eV (3.0%), where the percentages are of those energies' mean size.", "method": "Plane-wave PAW DFT in our DFT code. rev-vdW-DF2 made the structures and vibrations, from starts that learned potentials proposed, and r²SCAN+rVV10, optB88-vdW and RPBE are single points on those structures. optB88-vdW is close kin to rev-vdW-DF2, so their agreement shows little, and RPBE has no dispersion, so it binds large fragments too weakly. A star marks what is adsorbed. Each fragment is alone in its cell on a clean face, where a film that grows is crowded and rough. Energies are electronic, with no zero-point energy unless they say so. The slab is Cu64, with its lowest 32 atoms held, in a cell of 0.90 nm² by 22.5 Å, with a dipole correction. Its k-mesh is 2×2 shifted for structures and 4×4 shifted for energies, which are extrapolated from a Gaussian smearing of 0.2 eV. Each energy had a search for lower electronic states. rev-vdW-DF2's also tested for a magnet, and the other methods have spin only where it found one. Wavenumbers are with the slab held still, so by the reduced mass the stretch of a bond to one of its atoms is too low, by up to about half where that atom is much the lighter. Reactants and products are each at their lowest found, and apart, from runs that aren't among those timed here. Atoms count as bonded within 1.22 times the sum of their covalent radii plus 0.1 Å, and hollows of different stacking aren't told apart.", "search": "The learned potential PET-MAD began 18 scans and 40 guesses with the bonds half made, and refined the lowest, which it also tried at 24 other places. Another learned potential climbed from 32 copies of the lowest tops. DFT tried 3 of the lowest paths, and a lower one may exist. Moves between sites and conformers are taken to be faster than the step. One calculator jumped between all these structures, which is the likely cause of any warning on its trajectory's energy.", "known_errors": ["Against 15 barriers of small molecules on Ru, Rh, Ir and NiAl, derived from measurements (three are those of functionals that match molecular beams, one of them RPBE), the mean absolute error was 0.41 eV (46% of the mean size) in rev-vdW-DF2, 0.50 (55%) in r²SCAN+rVV10, 0.35 (39%) in optB88-vdW and 0.16 (18%) in RPBE. On average rev-vdW-DF2 put the 7 from the gas 0.56 eV (77%) too low, the 5 splittings on the surface 0.29 eV (31%) too low and the 3 recombinations 0.28 eV (22%) too high. In rev-vdW-DF2, 29 differences between them of over 0.2 eV (0.87 on average) were 58% off, and 86% had the right sign. So rev-vdW-DF2 missed our pass mark (0.2 eV and 25%, with differences under 50% off and 85% right in sign). RPBE met it. Trends between faces are barely tested. No measured case had a halogen, a precursor or a large ligand, or was on Mo or a silicide.", "A random 162 steps were searched again on PET-MAD alone, about three times as hard and from another seed. In rev-vdW-DF2 its top was over 0.1 eV lower (about 14% of a typical barrier) in 24, and that much higher in 11. Only 10 of the lower ones were converged saddles that lead to the products, and those were at most 0.5 eV lower.", "As a test of the program alone, VASP made r²SCAN+rVV10 single points on the same structures for 1099 steps of smaller fragments without spin. Its barriers differed from our DFT code's by a mean 0.004 eV (0.6% of their mean size), and by at most 0.03."], "outcome": "The top is a saddle that was converged on DFT's forces, with a negative curvature along its mode. DFT relaxations from its two sides gave the structures before and after it. Those could stop at 0.05 eV/Å, so either may be a shelf and no true minimum.", "top_above_the_reactants_eV": {"rev-vdW-DF2": 1.37, "r²SCAN+rVV10": 1.3, "optB88-vdW": 1.4, "RPBE": 1.49, "range": "0.19 eV, 14% of their mean size (0.10 eV without RPBE)"}, "reaction_energy_eV": {"rev-vdW-DF2": 0.54, "r²SCAN+rVV10": 0.31, "optB88-vdW": 0.58, "RPBE": 0.67, "range": "0.36 eV, 69% of their mean size (0.27 eV without RPBE)", "signs": "agree"}, "rates": {"about": "By transition-state theory, at kT/h over the highest in free energy of the top and the two sides, with no tunnelling, diffusion or count of equivalent paths. Where two fragments meet, a constant is per site, and is to be multiplied by both coverages. The adsorbate's atoms vibrate harmonically on a rigid slab, with imaginary modes and those under 50 cm⁻¹ raised to that, which understates the entropy of what is loosely bound.", "°C": [200, 300, 400], "forward": {"rev-vdW-DF2_zero_point_change_to_the_top_eV": -0.13, "rev-vdW-DF2_prefactor_over_the_top_at_300_°C_per_s": "3.8e+12", "log10_rate_constant_per_s": {"rev-vdW-DF2": [-0.7, 1.7, 3.4], "r²SCAN+rVV10": [0.1, 2.3, 3.9], "optB88-vdW": [-1.1, 1.4, 3.1], "RPBE": [-1.9, 0.7, 2.5], "range": [2.0, 1.6, 1.4], "range_without_RPBE": [1.2, 0.9, 0.8]}}, "backward": {"rev-vdW-DF2_zero_point_change_to_the_top_eV": 0.03, "rev-vdW-DF2_prefactor_over_the_top_at_300_°C_per_s": "7.0e+12", "log10_rate_constant_per_s": {"rev-vdW-DF2": [3.7, 5.3, 6.4], "r²SCAN+rVV10": [2.0, 3.9, 5.2], "optB88-vdW": [3.7, 5.3, 6.4], "RPBE": [3.8, 5.4, 6.5], "range": [1.8, 1.5, 1.3], "range_without_RPBE": [1.7, 1.4, 1.2]}}}, "in_rev-vdW-DF2": {"apart": {"CH2NH2*": "C to 1 Cu; N to 1 Cu", "CH2*": "C to 3 Cu", "NH2*": "N to 2 Cu"}, "along_the_path": {"before": {"eV_against_the_top_on_the_structures_mesh": -1.35, "parting_C1–N4_Å": 1.48, "bonded": "C to 2 Cu; N to 1 Cu"}, "top": {"eV_against_the_top_on_the_structures_mesh": 0.0, "parting_C1–N4_Å": 2.12, "bonded": "C to 3 Cu; N to 2 Cu"}, "after": {"eV_against_the_top_on_the_structures_mesh": -0.54, "parting_C1–N4_Å": 3.15, "bonded": "C to 3 Cu; N to 2 Cu"}}, "at_the_top": {"bonds_to_the_slab_Å": {"C1–Cu(s)": [2.0, 2.18, 2.2], "N4–Cu(s)": [1.99, 2.26]}, "own_bonds_Å": {"C1–H2": 1.1, "C1–H3": 1.1, "N4–H5": 1.02, "N4–H6": 1.02}, "bader_charge_e": -0.5, "bader_charges_e": {"C1": -0.34, "H2": 0.04, "H3": 0.06, "N4": -0.98, "H5": 0.36, "H6": 0.36}, "work_function_eV": {"clean": 5.02, "with_it": 4.17}, "d_band_centre_of_the_bonded_atoms_when_clean_eV": -2.44, "largest_move_of_a_slab_atom_Å": 0.15, "wavenumbers_cm-1": "386i 107 145 158 386 430 474 527 697 730 769 906 1317 1480 2926 2997 3336 3446", "structure_Å": "C1 0.00 0.00 1.59; H2 0.72 -0.63 2.15; H3 -0.44 0.71 2.31; N4 -1.50 -1.49 1.79; H5 -0.89 -2.12 2.32; H6 -2.17 -1.05 2.43; Cu(s) -1.13 -0.59 0.05; Cu(s) 1.44 -0.57 0.03; Cu(s) 0.18 1.59 0.10; Cu(s) -2.38 -2.77 0.15"}}, "run_times": ["a search for a fragment's poses with the learned potential PET-MAD (70 atoms): 126 s on 16 vCPUs (AMD EPYC).", "a search for a step's saddles with the learned potential PET-MAD (70 atoms): 453 s on 16 vCPUs (AMD EPYC).", "rev-vdW-DF2 search for a saddle and its ends in our DFT code, with the learned potential PET-MAD choosing the steps (70 atoms): 1,438 s on 16 vCPUs (Intel Xeon).", "rev-vdW-DF2 relaxation of a slab in our DFT code (64 atoms): 33 s on 16 vCPUs (AMD EPYC).", "rev-vdW-DF2 single point on a slab in our DFT code, with a search for lower electronic states, 3 runs (64 to 70 atoms): 61 to 533 s each on 16 vCPUs (AMD EPYC, Intel Xeon).", "r²SCAN+rVV10 single point on a slab in our DFT code, with a search for lower electronic states, 2 runs (64 to 70 atoms): 156 to 928 s each on 16 vCPUs (AMD EPYC, Intel Xeon).", "optB88-vdW single point on a slab in our DFT code, with a search for lower electronic states, 2 runs (64 to 70 atoms): 51 to 65 s each on 16 vCPUs (AMD EPYC).", "RPBE single point on a slab in our DFT code, with a search for lower electronic states, 2 runs (64 to 70 atoms): 42 to 44 s each on 16 vCPUs (AMD EPYC).", "searches for saddles and their ends with a learned potential, and not DFT (70 atoms): 14 s on one shared H100.", "rev-vdW-DF2 force constants of an adsorbate by finite differences in our DFT code (70 atoms): 533 s on 16 vCPUs (AMD EPYC)."]}